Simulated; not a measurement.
{"material": "amorphous W₆₂Si₃₈", "nominal_atomic_percent": {"Si": 38.0, "W": 62.0}, "how_its_cells_were_made": "The learned potential PET-MAD-S 1.6 cooled 6 melts of about 100 atoms (starting temperature 2800 to 3200 K) at 31 to 35 K/ps, with its pressure corrected to DFT's, to 45% of their starting temperature, and then to 300 K in a few ps. VASP, in r²SCAN at one k-point, without spin, then relaxed each glass's atoms and volume at 0 K. So fast a quench leaves more disorder than a real glass has, and the composition may really crystallise or unmix.", "cell": "Number 4 of 5. One cell's values scatter about the glass's.", "atoms_in_the_cell": {"Si": 38, "W": 62}, "structure": {"method": "A learned potential's quench, relaxed in r²SCAN by VASP.", "cubic_cell_side_angstrom": 11.45, "positions_angstrom": {"Si": [[8.19, 10.12, 6.21], [8.07, 4.09, 1.78], [3.19, 1.28, 9.9], [1.68, 1.05, 0.61], [10.35, 9.86, 11.24], [1.92, 7.6, 8.54], [5.33, 3.84, 7.4], [4.62, 1.8, 5.08], [3.2, 9.23, 2.53], [10.17, 0.17, 6.92], [8.14, 8.8, 0.7], [8.27, 2.34, 11.05], [7.94, 5.7, 9.55], [5.84, 7.23, 7.75], [9.46, 1.25, 9.1], [3.63, 6.02, 8.01], [4.22, 2.07, 2.13], [10.6, 7.66, 0.81], [10.99, 10.33, 3.75], [11.05, 2.63, 4.51], [5.06, 6.58, 0.29], [1.03, 10.89, 10.17], [0.92, 5.22, 0.83], [6.94, 9.25, 2.98], [7.74, 9.93, 8.88], [5.61, 4.37, 1.65], [2.47, 1.74, 6.93], [0.08, 7.44, 4.13], [5.56, 2.65, 9.81], [11.23, 4.56, 5.9], [10.91, 7.89, 8.06], [5.67, 0.35, 0.52], [7.88, 6.27, 3.29], [9.77, 5.42, 11.28], [0.62, 3.75, 8.01], [3.09, 8.09, 0.48], [7.34, 0.15, 2.9], [6.52, 4.71, 4.39]], "W": [[10.36, 9.13, 5.79], [7.65, 0.63, 7.62], [3.4, 11.08, 5.74], [1.28, 7.46, 2.0], [2.22, 2.41, 4.51], [10.28, 3.42, 9.83], [3.33, 10.61, 0.04], [2.42, 0.25, 2.94], [4.79, 8.89, 4.51], [10.15, 10.25, 8.9], [1.35, 3.19, 10.62], [4.91, 6.03, 5.71], [5.52, 10.81, 9.71], [6.47, 2.43, 3.34], [5.53, 9.03, 0.91], [0.34, 5.8, 9.56], [7.26, 8.01, 5.13], [5.43, 6.74, 2.93], [3.45, 8.34, 6.75], [7.32, 5.37, 6.72], [0.91, 4.96, 3.7], [0.68, 0.45, 5.48], [9.35, 8.31, 3.06], [9.57, 6.44, 5.36], [9.01, 0.9, 4.74], [10.71, 3.42, 1.26], [8.93, 4.01, 4.32], [8.81, 1.78, 1.95], [4.11, 4.16, 3.91], [7.97, 11.21, 11.05], [0.97, 8.49, 10.55], [0.82, 10.08, 1.46], [1.94, 3.11, 2.03], [3.13, 3.62, 8.59], [0.56, 1.25, 8.53], [2.85, 5.88, 10.57], [9.39, 10.68, 1.91], [3.15, 10.55, 8.59], [8.36, 7.89, 7.6], [6.68, 8.05, 10.06], [2.52, 4.57, 6.18], [9.86, 2.7, 6.89], [7.49, 6.34, 0.76], [10.19, 5.76, 2.33], [7.71, 3.3, 8.66], [7.05, 2.53, 5.95], [6.27, 11.26, 5.16], [10.7, 0.95, 11.27], [11.36, 1.07, 2.63], [4.13, 8.22, 9.65], [5.5, 5.32, 9.57], [4.99, 1.28, 7.7], [9.47, 7.64, 10.09], [3.26, 5.51, 1.84], [3.89, 3.5, 11.39], [1.68, 9.34, 4.63], [5.7, 9.75, 7.3], [4.91, 11.18, 2.78], [1.01, 9.84, 7.31], [1.0, 6.81, 6.34], [9.84, 5.44, 7.87], [2.84, 6.87, 4.24]]}}, "density": {"method": "The volume that VASP's r²SCAN gave after the learned potential's quench.", "known_error": "Against 31 measured amorphous metals it was 3% high on average, and its root-mean-square error in a change was 9%.", "g_per_cm3": 13.8}, "resistivity": {"method": "Calculated by the Kubo–Greenwood formula, in r²SCAN without spin, by our plane-wave PAW DFT code, at 500 eV on a shifted 3×3×3 mesh. The formula's delta function is broadened to a half-width of 0.1 eV at 1/e of its height. The conductivity is averaged over the axes. The structure is VASP's relaxed one, with no thermal motion, so the temperature enters only by the Fermi function. Spin–orbit coupling, localisation beyond the cell, and a real sample's impurities, voids and surfaces are left out.", "known_error": "It narrowly missed our bar on 93 measured amorphous metals with under 40% of Mn, Fe and Co. It was about 10% low on average, and the root-mean-square error of the logarithm was 26% (32% among films), against 53% for one constant. By a split made afterwards, the 71 that are based on transition metals give 21% against 28%, with 83% of clearly different pairs in the right order, where our bar is 85%. All ten that measure over 300 µΩ cm came out at 0.4 to 0.7 of that. Only one of the 93 held nitrogen, and none was a boride or phosphide of an early transition metal.", "cautions": ["Some of these results are doubtful; see the notes after them."], "at_300_k_microohm_cm": 219.0, "at_other_broadenings_microohm_cm": {"0.05 eV": 273.0, "0.2 eV": 194.0, "0.4 eV": 183.0}, "notes_on_the_results": {"cautions": ["In this cell, the program found no broadening at which the conductivity is level at 300 K.", "Halving or doubling the broadening changes it by over a fifth, so it isn't converged.", "The ten checked alloys that were calculated at over 200 µΩ cm came out at 0.5 to 1.4 of their measured values, and mostly too low."]}}, "density_of_states": {"method": "Our sums over the same levels, in r²SCAN without spin, by our plane-wave PAW DFT code, each broadened by exp(−x²/s²) with s = 0.15 eV, and counting both spins.", "known_error": "It wasn't checked against measurements. A measured Sommerfeld coefficient is larger than the bare one, by the electrons' coupling to vibrations and spins.", "at_the_fermi_level_per_ev_and_atom": 0.49}, "run_times": ["r²SCAN ground state and Kubo–Greenwood sums in our DFT code (100 atoms): 199 s on 16 vCPUs (AMD EPYC)."]}